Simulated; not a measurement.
{"formula": "CaCuAs2", "space_group": "Pnma", "property": "relaxed structure and formation energy", "method": {"name": "r²SCAN", "program": "dft", "known_error": "On compounds other than oxides and halides in our tests, it missed measured formation enthalpies by 0.06 eV per atom and volumes by 1.6% on average. Its competing phases and elements may have used any of our builds. Put on one zero, their energies agreed within 0.13 meV per atom in nine of ten, but about one magnetic run in fifty ended in another state."}, "notes": ["A learned potential took the relaxation's first steps, and DFT finished it. No distortion of lower symmetry was looked for, except any that an order of spins or orbitals brings, so the crystal may be unstable against one.", "The hull is built from a list of measured and predicted phases of these elements, in the same method. Most of those were relaxed by a learned potential and then loosely by DFT, which in a few left the potential's cell as it was.", "In our tests the cohesive energies of 22 transition metals missed by 0.4 eV per atom on average, and a compound carries its elements' errors in proportion.", "The states at the Fermi level are averaged over about 0.1 eV.", "A label such as As1 counts that element's sites, in the structure's order.", "The formation energy is relative to fcc Ca, fcc Cu and black As (not its usual form).", "Our list of phases has no other structure of this formula, so none was compared."], "structure": {"cell": {"a": 20.499, "b": 3.886, "c": 4.003}, "sites": [["Ca", "4c", 0.12, 0.25, 0.2147], ["Cu", "4c", 0.2509, 0.25, 0.7178], ["As", "4c", 0.0036, 0.25, 0.6981], ["As", "4c", 0.3207, 0.25, 0.2181]], "relaxed_in": "r²SCAN", "before_relaxation": {"source": "a calculated one from the Alexandria database", "space_group": "Pnma", "cell": {"a": 20.196, "b": 3.953, "c": 4.064}, "sites": [["Ca", "4c", 0.1217, 0.25, 0.2143], ["Cu", "4c", 0.2509, 0.25, 0.7177], ["As", "4c", 0.0034, 0.25, 0.6981], ["As", "4c", 0.3218, 0.25, 0.2177]]}}, "values": {"formation_energy_eV_per_atom": -0.683, "energy_above_hull_meV_per_atom": 28, "cohesive_energy_eV_per_atom": 3.61, "band_gap_eV": 0.0, "states_at_fermi_level_per_eV_per_atom": 0.5, "unenhanced_sommerfeld_coefficient_mJ_per_K2_per_mol_of_atoms": 1.18, "density_g_per_cm3": 5.28, "volume_Å3_per_atom": 19.93, "magnetic_order": "none", "dimensions_of_bonding": 3, "is_polar": false, "nearest_neighbours_Å": {"Cu–As": 2.43, "As–As": 2.51, "Ca–As": 3.03}, "neighbours": {"Ca": "8 As at 3.03 to 3.21 Å", "Cu": "4 As (2 at 2.43 and 2 at 2.46 Å) and 4 Cu at 2.79 Å [CuAs₄ tetrahedron]", "As1": "2 As at 2.51 Å (101° apart) and 4 Ca (1 at 3.07, 1 at 3.16 and 2 at 3.21 Å)", "As2": "4 Cu (2 at 2.43 and 2 at 2.46 Å) and 4 Ca (2 at 3.03 and 2 at 3.05 Å)"}, "shortest_distances_of_other_pairs_Å": {"Ca–Cu": 3.28, "Ca–Ca": 3.89}, "lowest_mixture_of_other_formulas": [{"formula": "Ca2Cu3As4", "space_group": "C222", "share_of_atoms": 0.562, "formation_energy_eV_per_atom": -0.649, "structure_is_from": "our own calculations"}, {"formula": "CaAs3", "space_group": "P-1", "share_of_atoms": 0.25, "formation_energy_eV_per_atom": -0.675, "structure_is_from": "the Materials Project"}, {"formula": "CaCuAs", "space_group": "P6_3/mmc", "share_of_atoms": 0.188, "formation_energy_eV_per_atom": -0.946, "structure_is_from": "the Materials Project"}], "energy_above_that_mixture_meV_per_atom": 28}, "notes_on_the_results": {"notes": ["Through its 8 As, Ca shares faces with 4 Ca, edges with 4 Ca and 4 Cu, and corners with 4 Ca and 8 Cu. Through its 4 As, Cu shares edges with 4 Ca and 4 Cu, and corners with 8 Ca and 4 Cu (Cu–As–Cu 106 to 109°).", "The relaxed crystal is itself among the listed phases, one from Alexandria.", "No lower state came from starting with parallel or opposed spins."]}, "run_times": {"relaxation_and_ground_state": ["The learned potential PET-MAD, first guess at the structure, which DFT may not use (16 atoms): 12 s on 4 vCPUs (Intel Xeon).", "r²SCAN single point, 11 runs (16 atoms): from 19 s (30 k-points, spin-polarised) to 2.0 min (98 k-points, spin-polarised, light settings) on 4 vCPUs, summing to 8.3 min.", "r²SCAN single point, 3 runs (32 atoms, spin-polarised, light settings): from 3 s (56 k-points) to 3 s (50 k-points) on one H100 GPU, summing to 10 s.", "r²SCAN relaxation (16 atoms, 128 k-points, 7 steps): 79 s on 4 vCPUs (Intel Xeon 6975P-C).", "r²SCAN single point with band energies (16 atoms, 144 k-points, bands at 168 k-points): 51 s on 4 vCPUs (AMD EPYC 9R45).", "Together these used 43 vCPU-minutes and 10 s of an H100."]}}